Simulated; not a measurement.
{"formula": "Tl2PbMnCl6", "space_group": "P-1", "property": "effective masses", "method": {"name": "r²SCAN+U+rVV10 without spin–orbit coupling or phonons, as the bare bands' conductivity masses, averaged over each edge's carriers at 300 K", "program": "The DFT code and BoltzTraP2 26.3.1", "known_error": "We have no test on magnets, whose masses depend strongly on the functional and the U."}, "notes": ["A carrier's mass is the harmonic mean over directions.", "The distance to the next band is the least at one k-point, among the states within 0.1 eV of the edge.", "Spin–orbit coupling on its heavy atoms can change the masses markedly.", "The moments are held in their order, which a real crystal may have lost at 300 K. Another order, even of nearly the same energy, can halve or double a heavy mass.", "These masses can depend strongly on the U, and with the same U two codes differed by a quarter in one of our tests. Real carriers in such a crystal may hop as small polarons, which are left out.", "The remaining notes are on the crystal's structure and ground state.", "In our tests on five chlorides and bromides, the gap in r²SCAN with a U was up to 1.5 eV too narrow.", "With spin–orbit coupling a gap in r²SCAN+U+rVV10 is usually too narrow, so it needn't be nearer the real one than the gap without.", "r²SCAN+U+rVV10 can choose the wrong magnetic order, or give one to a crystal that really has none."], "values": {"electron_mass_mₑ": 0.92, "electron_masses_by_direction_mₑ": {"at 27° from [10−1]": 0.68, "at 11° from the normal to the ab plane": 0.83, "at 6° from b": 1.6}, "electron_density_of_states_mass_mₑ": 1.2, "effective_density_of_conduction_states_at_300_K_per_cm3": 3.5e+19, "distance_to_the_next_conduction_band_of_its_spin_eV": 0.01, "hole_mass_mₑ": 2.3, "hole_masses_by_direction_mₑ": {"at 3° from b": 1.4, "at 28° from [110]": 2.2, "at 6° from the normal to the ab plane": 6.3}, "hole_density_of_states_mass_mₑ": 2.8, "effective_density_of_valence_states_at_300_K_per_cm3": 1.2e+20, "distance_to_the_next_valence_band_of_its_spin_eV": 0.2}, "structure": {"cell": {"a": 7.241, "b": 7.288, "c": 7.321, "alpha": 90.54, "beta": 117.69, "gamma": 119.36}, "sites": [["Tl", "2i", 0.4984, 0.26, 0.7284], ["Pb", "1a", 0, 0, 0], ["Mn", "1g", 0, 0.5, 0.5], ["Cl", "2i", 0.0206, 0.8099, 0.3416], ["Cl", "2i", 0.0545, 0.6936, 0.8244], ["Cl", "2i", 0.4731, 0.6911, 0.6965]], "relaxed_in": "r²SCAN+U+rVV10 (U = 1.7 eV on Mn)", "starting_structure": "a calculated one from the Alexandria database"}, "ground_state": {"method": "r²SCAN+U+rVV10", "program": "dft", "energy_above_hull_meV_per_atom": 42, "magnetic_order": "antiferromagnetic"}, "notes_on_the_results": {"notes": ["The magnetic cell is twice as large as the crystal's primitive cell. That folds the bands, so the next band can be the same one, brought from another wavevector."]}, "run_times": {"this_property": ["r²SCAN+U+rVV10 single point with band energies, 6 runs (20 atoms, 72 k-points, spin-polarised): from 51 s (bands at 66 k-points) to 2.1 min (bands at 320 k-points) on 16 vCPUs, summing to 8.8 min.", "BoltzTraP2, band interpolation and Boltzmann transport (20 atoms, 12 bands, 638 irreducible k-points): 35 s on 4 vCPUs (AMD EPYC).", "Together these used 2.4 vCPU-hours."]}}